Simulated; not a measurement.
{"formula": "RbLiGeBr4", "space_group": "P2_1/m", "property": "effective masses", "method": {"name": "r²SCAN+rVV10 without spin–orbit coupling or phonons, as the bare bands' conductivity masses, averaged over each edge's carriers at 300 K", "program": "The DFT code and BoltzTraP2 26.3.1", "known_error": "In our tests against HSE06 with spin–orbit coupling, r²SCAN's mean masses were 8% off for the electrons of 12 semiconductors and 13% off for the holes of nine, which were mostly too light."}, "notes": ["A carrier's mass is the harmonic mean over directions.", "The distance to the next band is the least at one k-point, among the states within 0.1 eV of the edge.", "Coordinates of k are in the reciprocal axes of the conventional cell.", "The remaining notes are on the crystal's structure and ground state.", "The gap of a halide in r²SCAN+rVV10 is typically 25 to 35% too narrow, by our tests."], "structure": {"cell": {"a": 5.942, "b": 7.341, "c": 9.991, "beta": 100.7}, "sites": [["Rb", "2e", 0.2285, 0.25, 0.4186], ["Li", "2e", 0.068, 0.25, 0.805], ["Ge", "2e", 0.6573, 0.25, 0.0558], ["Br", "2e", 0.0895, 0.25, 0.0621], ["Br", "2e", 0.7834, 0.25, 0.5986], ["Br", "4f", 0.3423, 0.5075, 0.7688]], "relaxed_in": "r²SCAN+rVV10", "starting_structure": "a calculated one from the Alexandria database"}, "values": {"electron_mass_mₑ": 0.57, "electron_masses_by_direction_mₑ": {"along a": 0.2, "along b": 4.7, "normal to the ab plane": 37}, "electron_density_of_states_mass_mₑ": 2.0, "effective_density_of_conduction_states_at_300_K_per_cm3": 6.9e+19, "conduction_bottom_at": "zone-boundary point k = (0.5, 0, −0.5)", "distance_to_the_next_conduction_band_eV": 0.01, "hole_mass_mₑ": 2.6, "hole_masses_by_direction_mₑ": {"at 4° from a": 1.4, "along b": 3.1, "at 4° from the normal to the ab plane": 9.0}, "hole_density_of_states_mass_mₑ": 2.6, "effective_density_of_valence_states_at_300_K_per_cm3": 1.1e+20, "valence_top_at": "zone-boundary point k = (0.5, 0, −0.5)", "distance_to_the_next_valence_band_eV": 0.28}, "ground_state": {"method": "r²SCAN+rVV10", "program": "dft", "energy_above_hull_meV_per_atom": 50, "magnetic_order": "none"}, "run_times": {"this_property": ["r²SCAN+rVV10 single point with band energies, 6 runs (14 atoms, 24 k-points): from 14 s (bands at 244 k-points) to 30 s (bands at 320 k-points) on 16 vCPUs (Intel Xeon), summing to 2.1 min.", "BoltzTraP2, band interpolation and Boltzmann transport (14 atoms, 4 bands, 783 irreducible k-points): 16 s on 4 vCPUs (AMD EPYC).", "Together these used 35 vCPU-minutes."]}}